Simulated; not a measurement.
{"formula": "NaCo5S8", "space_group": "C2/m", "property": "relaxed structure and formation energy", "method": {"name": "r²SCAN", "program": "dft", "known_error": "On compounds other than oxides and halides in our tests, it missed measured formation enthalpies by 0.06 eV per atom and volumes by 1.6% on average. Its competing phases and elements may have used any of our builds. Put on one zero, their energies agreed within 0.13 meV per atom in nine of ten, but about one magnetic run in fifty ended in another state."}, "notes": ["A learned potential took the relaxation's first steps, and DFT finished it. No distortion of lower symmetry was looked for, except any that an order of spins or orbitals brings, so the crystal may be unstable against one.", "The hull is built from a list of measured and predicted phases of these elements, in the same method. Most of those were relaxed by a learned potential and then loosely by DFT, which in a few left the potential's cell as it was.", "In our tests the cohesive energies of 22 transition metals missed by 0.4 eV per atom on average, and a compound carries its elements' errors in proportion.", "A label such as Co1 counts that element's sites, in the structure's order.", "The formation energy is relative to bcc Na, ferromagnetic fcc Co (lower in r²SCAN than its usual form) and orthorhombic S₈.", "Our list of phases has no other structure of this formula, so none was compared."], "caution": "Some of these results are doubtful; see the notes after them.", "structure": {"cell": {"a": 17.304, "b": 3.316, "c": 8.099, "beta": 108.1}, "sites": [["Na", "2a", 0, 0, 0], ["Co", "2d", 0, 0.5, 0.5], ["Co", "4i", 0.157, 0, 0.4639], ["Co", "4i", 0.2028, 0, 0.8244], ["S", "4i", 0.0793, 0, 0.6296], ["S", "4i", 0.2618, 0, 0.3487], ["S", "4i", 0.3253, 0, 0.0199], ["S", "4i", 0.4212, 0, 0.6828]], "relaxed_in": "r²SCAN", "before_relaxation": {"source": "a calculated one from the Alexandria database", "space_group": "C2/m", "cell": {"a": 17.463, "b": 3.348, "c": 8.018, "beta": 108.21}, "sites": [["Na", "2a", 0, 0, 0], ["Co", "2d", 0, 0.5, 0.5], ["Co", "4i", 0.1567, 0, 0.4614], ["Co", "4i", 0.2018, 0, 0.8221], ["S", "4i", 0.079, 0, 0.6279], ["S", "4i", 0.2625, 0, 0.3514], ["S", "4i", 0.3239, 0, 0.0196], ["S", "4i", 0.4206, 0, 0.6833]]}}, "values": {"formation_energy_eV_per_atom": -0.568, "energy_above_hull_meV_per_atom": 40, "cohesive_energy_eV_per_atom": 4.02, "band_gap_eV": 0.52, "gap_is_direct": false, "least_direct_gap_eV": 0.76, "density_g_per_cm3": 4.32, "volume_Å3_per_atom": 15.78, "magnetic_order": "none", "dimensions_of_bonding": 3, "is_polar": false, "nearest_neighbours_Å": {"Co–S": 2.17, "Na–S": 3.01}, "neighbours": {"Na": "8 S (4 at 3.01 and 4 at 3.49 Å) and 2 Na at 3.32 Å [2 more S at 3.67 Å]", "Co1": "6 S (4 at 2.20 and 2 at 2.30 Å) [CoS₆ octahedron, angles 82 to 98°]", "Co2 and Co3": "6 S at 2.17 to 2.39 Å and 1 Co at 2.78 Å [CoS₆ octahedron, angles 83 to 102°]", "S1": "4 Co (1 at 2.17, 2 at 2.20 and 1 at 2.23 Å)", "S2": "5 Co (1 at 2.28, 2 at 2.37 and 2 at 2.39 Å)", "S3": "3 Co (1 at 2.22 and 2 at 2.23 Å) and 2 Na at 3.49 Å", "S4": "3 Co (2 at 2.23 and 1 at 2.30 Å) and 2 Na at 3.01 Å"}, "shortest_distances_of_other_pairs_Å": {"Na–Co": 3.89}, "lowest_mixture_of_other_formulas": [{"formula": "Co3S4", "space_group": "Fd-3m", "share_of_atoms": 0.5, "formation_energy_eV_per_atom": -0.541, "structure_is_from": "the Materials Project"}, {"formula": "NaCoS2", "space_group": "P-3m1", "share_of_atoms": 0.286, "formation_energy_eV_per_atom": -0.837, "structure_is_by_analogy": true}, {"formula": "CoS2", "space_group": "Pa-3", "share_of_atoms": 0.214, "formation_energy_eV_per_atom": -0.46, "structure_is_from": "the Materials Project"}], "energy_above_that_mixture_meV_per_atom": 40}, "notes_on_the_results": {"notes": ["With a gap as narrow as this crystal's, r²SCAN can put the wrong valley lowest, as it does in Ge.", "Through its 8 S, Na shares faces with 2 Na, edges with 4 Co, and corners with 16 Co. Through its 6 S, Co1 shares edges with 6 Co, and corners with 4 Na and 4 Co (Co–S–Co 131°). Through its 6 S, Co2 shares a face with 1 Co, edges with 1 Na and 6 Co, and corners with 2 Na and 4 Co (Co–S–Co 129 to 131°). Through its 6 S, Co3 shares a face with 1 Co, edges with 1 Na and 4 Co, and corners with 4 Na and 6 Co (Co–S–Co 129 to 131°).", "The relaxed crystal is itself among the listed phases, one from Alexandria.", "No lower state came from starting with parallel or opposed spins.", "The band gap is indirect, from a point near k = (0.67, 0, 0.23) to a point near k = (0.02, 0.21, −0.49). The least direct gap lies at a point near k = (0.05, 0.17, −0.31). Here k is in the reciprocal axes of the conventional cell.", "At its size, the gap in r²SCAN is typically 20 to 40% too narrow, by our tests, and can be under half the real one."]}, "run_times": {"relaxation_and_ground_state": ["The learned potential PET-OMat, first guess at the structure, which DFT may not use (14 atoms): 11 s on 4 vCPUs (AMD EPYC).", "r²SCAN single point, 3 runs (14 atoms, 60 k-points): from 8 s (light settings) to 25 s (spin-polarised) on 4 vCPUs (Intel Xeon), summing to 51 s.", "r²SCAN single point, 6 runs (14 atoms): from 12 s to 65 s (both of those: 150 k-points, spin-polarised, light settings) on 16 vCPUs, summing to 2.3 min.", "r²SCAN relaxation (14 atoms, 96 k-points, 7 steps): 12 s on 16 vCPUs (Intel Xeon).", "r²SCAN single point with band energies, 3 runs (14 atoms, 120 k-points): from 6 s (bands at 41 k-points) to 20 s (bands at 206 k-points) on 16 vCPUs, summing to 37 s.", "Together these used 53 vCPU-minutes."]}}